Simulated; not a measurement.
{"formula": "K2ReS4", "space_group": "P2_1/m", "property": "electric field gradients and quadrupole couplings", "method": {"name": "r²SCAN+rVV10", "program": "dft", "known_error": "In our tests on 74 crystals, none a known magnet or with a U, 83 quadrupole couplings lay typically 10% from the measured ones, but small ones can be far off, and in four salts with nearly degenerate d orbitals Fe's Mössbauer splittings were mostly 1.6 to 3 times too large."}, "notes": ["The gradients are for atoms at rest. Vzz is the tensor's principal value of largest size. A coupling is the size of eQVzz/h, for the isotope's tabulated quadrupole moment Q (Stone, IAEA, INDC(NDS)-0833, 2021). A site's number counts its element's sites in the structure's order. The gradients are calculated with harder PAW data than usual, which can change the gradients at elements other than Re by about a tenth.", "Spin–orbit coupling is left out, which can move the gradients at and beside Re. In our tests it moved some heavy elements' by next to nothing, and Bi's in Bi₂Se₃ by over half.", "The gradients are those of the magnetic state, whose order, uneven filling of the orbitals or slight distortion can give a site a gradient or an asymmetry that the structure's symmetry forbids. Where it makes a site's atoms differ, the largest is given. An NQR line leaves out the hyperfine field of that order, which would split it.", "The remaining notes are on the crystal's structure and ground state.", "The magnetic orders were compared without spin–orbit coupling, which is strong on Re, and can change which is lowest.", "r²SCAN+rVV10 can give a metal moments that are too large, or that the real one lacks, and can choose the wrong order."], "values": {"sites": {"K1": {"Vzz_1e21_V_per_m2": -0.53, "asymmetry": 0.06, "isotope": "39K", "quadrupole_coupling_size_MHz": 0.78, "highest_NQR_line_MHz": 0.39}, "K2": {"Vzz_1e21_V_per_m2": -1.22, "asymmetry": 0.64, "isotope": "39K", "quadrupole_coupling_size_MHz": 1.77, "highest_NQR_line_MHz": 0.946}, "Re": {"Vzz_1e21_V_per_m2": -5.08, "asymmetry": 0.64, "Vzz_axis": "at 87° to its shortest bond (to S)", "isotope": "187Re", "quadrupole_coupling_size_MHz": 238, "highest_NQR_line_MHz": 66.9}, "S1": {"Vzz_1e21_V_per_m2": 4.7, "asymmetry": 0.36, "isotope": "33S", "quadrupole_coupling_size_MHz": 7.89, "highest_NQR_line_MHz": 4.03}, "S2": {"Vzz_1e21_V_per_m2": 3.82, "asymmetry": 0.55, "isotope": "33S", "quadrupole_coupling_size_MHz": 6.41, "highest_NQR_line_MHz": 3.36}, "S3": {"Vzz_1e21_V_per_m2": 3.1, "asymmetry": 0.6, "isotope": "33S", "quadrupole_coupling_size_MHz": 5.21, "highest_NQR_line_MHz": 2.75}}}, "structure": {"cell": {"a": 6.485, "b": 6.701, "c": 9.249, "beta": 110.4}, "sites": [["K", "2e", 0.1452, 0.25, 0.3947], ["K", "2e", 0.2963, 0.25, 0.9817], ["Re", "2e", 0.6741, 0.25, 0.7722], ["S", "2e", 0.827, 0.25, 0.0244], ["S", "2e", 0.918, 0.25, 0.6593], ["S", "4f", 0.4632, 0.5086, 0.7012]], "relaxed_in": "r²SCAN+rVV10", "starting_structure": "a calculated one from the Alexandria database"}, "ground_state": {"method": "r²SCAN+rVV10", "program": "dft", "energy_above_hull_meV_per_atom": 43, "magnetic_order": "ferromagnetic"}, "notes_on_the_results": {"notes": ["By Löwdin's projections, Re's d orbitals hold 5.62 electrons, and dxy + dx²−y² − (dxz + dyz)/2 − dz² is 0.00, with z along the axis of Vzz. These counts move charge from anions to cations, so they compare only between sites with like neighbours, and to about 0.03 electron. A positive imbalance makes Vzz more positive, but uneven p orbitals, which aren't counted, often outweigh it.", "At K1, K2, S1, S2 and S3, a coarser mesh of k-points may change the gradient by up to a quarter, or by 0.04 × 10²¹ V/m² where it is small."]}, "run_times": {"this_property": ["r²SCAN+rVV10 single point with electric field gradients, 2 runs (14 atoms, spin-polarised, 800 eV cutoff): 1.8 min (252 k-points) and 6.9 min (528 k-points) on 16 vCPUs.", "r²SCAN+rVV10 single point (14 atoms, 240 k-points, spin-polarised): 56 s on 16 vCPUs (Intel Xeon).", "Together these used 2.6 vCPU-hours."]}}